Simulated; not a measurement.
{"formula": "CsLuAgTe3", "space_group": "Cmcm", "property": "Bader charges", "method": {"name": "r²SCAN+rVV10, with Bader's analysis of the density", "program": "our DFT code", "known_error": "In our tests on over 100 crystals, our DFT code's and VASP's mean charges of an element differed by 0.01 e in the median, and by about 0.3 e at most, in perchlorates, where our DFT code's match a calculation with all the electrons."}, "notes": ["Sites are numbered by element in the order of the structure's list, and are given only where an element's atoms differ by 0.05 e or more.", "A Bader charge is not an oxidation state: in a salt it's usually smaller, and in an alloy it also counts how the atoms share the space.", "Our own script averages the atoms' charges, and gives any maximum of the density on a bond between two like atoms of a non-metal or metalloid to those atoms.", "Electrons between the atoms, as in an electride, count as an atom's unless the density has a maximum there.", "The values leave out spin–orbit coupling."], "values": {"mean_charges_e": {"Cs": 0.77, "Ag": 0.01, "Lu": 1.78, "Te": -0.86}, "charges_of_unlike_sites_e": {"Te1": -0.72, "Te2": -0.92}, "mean_basin_volumes_Å3": {"Cs": 38.1, "Ag": 22.4, "Lu": 15.6, "Te": 43.1}}, "structure": {"cell": {"a": 4.187, "b": 17.36, "c": 11.302}, "sites": [["Cs", "4c", 0, 0.2484, 0.25], ["Ag", "4c", 0, 0.5394, 0.25], ["Lu", "4a", 0, 0, 0], ["Te", "4c", 0, 0.9334, 0.25], ["Te", "8f", 0, 0.3781, 0.5422]], "relaxed_in": "r²SCAN+rVV10", "starting_structure": "a calculated one from the Open Quantum Materials Database"}, "ground_state": {"method": "r²SCAN+rVV10", "program": "our DFT code", "energy_above_hull_meV_per_atom": 38, "magnetic_order": "none"}, "run_times": {"this_property": ["Our DFT code, r²SCAN+rVV10 single point with Bader charges (12 atoms, 240 k-points): 14 s on 16 vCPUs (AMD EPYC)."]}}